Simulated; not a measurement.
{"formula": "TaW2Si6", "space_group": "C222", "property": "Bader charges", "method": {"name": "r²SCAN, with Bader's analysis of the density", "program": "our DFT code", "known_error": "In our tests on over 100 crystals, our DFT code's and VASP's mean charges of an element differed by 0.01 e in the median, and by about 0.3 e at most, in perchlorates, where our DFT code's match a calculation with all the electrons."}, "notes": ["Sites are numbered by element in the order of the structure's list, and are given only where an element's atoms differ by 0.05 e or more.", "A Bader charge is not an oxidation state: in a salt it's usually smaller, and in an alloy it also counts how the atoms share the space.", "Our own script averages the atoms' charges, and gives any maximum of the density on a bond between two like atoms of a non-metal or metalloid to those atoms.", "Electrons between the atoms, as in an electride, count as an atom's unless the density has a maximum there.", "The values leave out spin–orbit coupling."], "structure": {"cell": {"a": 4.677, "b": 8.044, "c": 6.538}, "sites": [["Ta", "2a", 0, 0, 0], ["W", "4k", 0.25, 0.25, 0.665], ["Si", "4g", 0, 0.338, 0], ["Si", "8l", 0.2418, 0.4186, 0.3343]], "relaxed_in": "r²SCAN", "starting_structure": "a calculated one from the Alexandria database"}, "values": {"mean_charges_e": {"Ta": 0.9, "W": 0.19, "Si": -0.21}, "charges_of_unlike_sites_e": {"Si1": -0.26, "Si2": -0.19}, "mean_basin_volumes_Å3": {"Ta": 13.2, "W": 15.2, "Si": 13.2}}, "ground_state": {"method": "r²SCAN", "program": "our DFT code", "energy_above_hull_meV_per_atom": 55, "magnetic_order": "none"}, "run_times": {"this_property": ["Our DFT code, r²SCAN single point with Bader charges (9 atoms, 756 k-points): 48 s on 4 vCPUs (AMD EPYC)."]}}